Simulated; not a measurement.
{"formula": "Sr2MnCrN4", "space_group": "Pmmn", "property": "effective masses", "method": {"name": "r²SCAN without spin–orbit coupling or phonons, as the bare bands' conductivity masses, averaged over each edge's carriers at 300 K", "program": "The DFT code and BoltzTraP2 26.3.1", "known_error": "We have no test on magnets, whose masses depend strongly on the functional."}, "notes": ["A carrier's mass is the harmonic mean over directions.", "The distance to the next band is the least at one k-point, among the states within 0.1 eV of the edge.", "The masses are averaged over magnetic domains.", "The moments are held in their order, which a real crystal may have lost at 300 K. Another order, even of nearly the same energy, can halve or double a heavy mass.", "The remaining notes are on the crystal's structure and ground state.", "r²SCAN can choose the wrong magnetic order, or give one to a crystal that really has none."], "caution": "Some of these results are doubtful; see the notes after them.", "values": {"electron_mass_mₑ": 1.5, "electron_masses_by_direction_mₑ": {"along b": 0.77, "along a": 1.6, "along c": 7.0}, "electron_density_of_states_mass_mₑ": 2.4, "effective_density_of_conduction_states_at_300_K_per_cm3": 9.3e+19, "distance_to_the_next_conduction_band_of_its_spin_eV": 0.18, "hole_mass_mₑ": 1.7, "hole_masses_by_direction_mₑ": {"along b": 1.0, "along a": 2.1, "along c": 3.2}, "hole_density_of_states_mass_mₑ": 2.9, "effective_density_of_valence_states_at_300_K_per_cm3": 1.3e+20, "distance_to_the_next_valence_band_of_its_spin_eV": 0.08}, "structure": {"origin_choice": 2, "cell": {"a": 5.661, "b": 6.902, "c": 6.018}, "sites": [["Sr", "4e", 0.25, 0.0026, 0.2531], ["Mn", "2a", 0.25, 0.25, 0.7143], ["Cr", "2b", 0.25, 0.75, 0.6852], ["N", "4e", 0.25, 0.5291, 0.8323], ["N", "4f", 0.5083, 0.25, 0.491]], "relaxed_in": "r²SCAN", "starting_structure": "a calculated one from the Alexandria database"}, "ground_state": {"method": "r²SCAN", "program": "dft", "energy_above_hull_meV_per_atom": 73, "magnetic_order": "antiferromagnetic"}, "notes_on_the_results": {"notes": ["The gap of these bands, 0.70 eV, is well under HSE06's, 1.54, but HSE06 can overstate the gaps of such compounds, so either may be the nearer.", "The magnetic cell is twice as large as the crystal's primitive cell. That folds the bands, so the next band can be the same one, brought from another wavevector.", "The remaining notes are on the crystal's structure and ground state.", "Without a U, the gap in r²SCAN of a compound with moments on an open d shell can be several times too narrow."]}, "run_times": {"this_property": ["r²SCAN single point with band energies, 6 runs (32 atoms, 90 k-points, spin-polarised): from 34 s (bands at 2 k-points) to 4.1 min (bands at 320 k-points) on 16 vCPUs (AMD EPYC), summing to 14 min.", "BoltzTraP2, band interpolation and Boltzmann transport (32 atoms, 14 bands, 544 irreducible k-points): 7 s on 4 vCPUs (Intel Xeon).", "Together these used 3.7 vCPU-hours."]}}